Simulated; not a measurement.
{"formula": "KGe2Cl5", "space_group": "I4/mcm", "property": "effective masses", "method": {"name": "r²SCAN+rVV10 without spin–orbit coupling or phonons, as the bare bands' conductivity masses, averaged over each edge's carriers at 300 K", "program": "The DFT code and BoltzTraP2 26.3.1", "known_error": "In our tests against HSE06 with spin–orbit coupling, r²SCAN's mean masses were 8% off for the electrons of 12 semiconductors and 13% off for the holes of nine, which were mostly too light."}, "notes": ["A carrier's mass is the harmonic mean over directions.", "The distance to the next band is the least at one k-point, among the states within 0.1 eV of the edge.", "Values are capped at 50 mₑ. A heavier mass is only rough, and the interpolation's noise can make it far too light.", "Coordinates of k are in the reciprocal axes of the conventional cell.", "The remaining notes are on the crystal's structure and ground state.", "The gap of a halide in r²SCAN+rVV10 is typically 25 to 35% too narrow, by our tests."], "structure": {"cell": {"a": 7.831, "c": 13.261}, "sites": [["K", "4a", 0, 0, 0.25], ["Ge", "8h", 0.2028, 0.7028, 0], ["Cl", "4c", 0, 0, 0], ["Cl", "16l", 0.1609, 0.6609, 0.3658]], "relaxed_in": "r²SCAN+rVV10", "starting_structure": "a calculated one from the Open Quantum Materials Database"}, "values": {"electron_mass_mₑ": 0.47, "electron_masses_by_direction_mₑ": {"in the ab plane": 0.31, "along c": "over 50"}, "electron_density_of_states_mass_mₑ": 1.2, "effective_density_of_conduction_states_at_300_K_per_cm3": 3.2e+19, "conduction_bottom_at": "Γ", "distance_to_the_next_conduction_band_eV": 0.44, "hole_mass_mₑ": 2.9, "hole_masses_by_direction_mₑ": {"in the ab plane": 2.6, "along c": 3.6}, "hole_density_of_states_mass_mₑ": 5.7, "effective_density_of_valence_states_at_300_K_per_cm3": 3.4e+20, "valence_top_at": "near k = (0.29, 0.29, 1)", "distance_to_the_next_valence_band_eV": 0.05}, "ground_state": {"method": "r²SCAN+rVV10", "program": "dft", "energy_above_hull_meV_per_atom": 8, "magnetic_order": "none"}, "notes_on_the_results": {"notes": ["Electrons, whose edge lies at Γ: 0.31 mₑ in the ab plane and 60 along c, with a harmonic mean of 0.47. Their density-of-states mass, with all bands and valleys, is 1.18 mₑ. At the edge's own wavevector, the next band lies 0.75 eV higher. Among the states within 0.1 eV of the edge, that vertical distance falls to about 0.44 eV."]}, "run_times": {"this_property": ["r²SCAN+rVV10 single point with band energies, 6 runs (16 atoms, 3×3×3 k-mesh): from 7 s (bands at 21 k-points) to 27 s (bands at 320 k-points) on 16 vCPUs, summing to 94 s.", "BoltzTraP2, band interpolation and Boltzmann transport (16 atoms, 6 bands, 545 irreducible k-points): 9 s on 4 vCPUs (Intel Xeon).", "Together these used 26 vCPU-minutes."]}}